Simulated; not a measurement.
{"formula": "Ti2FePtSb2", "space_group": "I-42d", "property": "point defect", "of": {"defect": "N on Sb's site"}, "method": {"name": "DD-RSH-CAM supercell at one k-point, with the atoms held where r²SCAN left them after a search in PBEsol, and corrected for its size", "program": "VASP 6.6.1, with our DFT code for the band gap and the permittivities, and pydefect 0.10.1 for the correction"}, "notes": ["Charges from +4 to −4 were calculated, in a supercell of 60 atoms whose images lie 11.3 Å apart. There, at one mean-value k-point, away from Γ, VASP relaxed 37 defect structures with PBEsol, and then, with r²SCAN, the best at each charge that the defect held. A relaxation stops, often at its first step in the second functional, once it is predicted to gain under 4 meV more in the first or 8 meV in the second, and that gain is counted. One that runs out of steps may have up to 50 meV left. The size correction (after Kumagai and Oba) uses a static permittivity of 32 to 34 by axis.", "Each charge's spin was chosen at a k-point that splits degenerate levels, and in PBEsol unless another came close there, so a higher one may be the true one. An electron that might trap itself beside it wasn't sought. Only the nearest neighbours are listed, so longer bonds may be left out."], "caution": "Some of these results are doubtful; see the notes after them.", "structure": {"cell": {"a": 6.056, "c": 11.966}, "sites": [["Ti", "8d", 0.2374, 0.25, 0.125], ["Fe", "4a", 0, 0, 0], ["Pt", "4b", 0, 0, 0.5], ["Sb", "8d", 0.769, 0.25, 0.125]], "relaxed_in": "r²SCAN", "starting_structure": "a calculated one from the Open Quantum Materials Database"}, "values": {"host_band_gap_eV": 1.36, "stable_charges": null, "transition_levels": [{"charges": "+1/-1", "above_valence_band_eV": null, "below_conduction_band_eV": null}, {"charges": "-1/-4", "above_valence_band_eV": null, "below_conduction_band_eV": null}]}, "ground_state": {"method": "r²SCAN", "program": "our DFT code", "energy_above_hull_meV_per_atom": 0, "magnetic_order": "none"}, "notes_on_the_results": {"notes": ["VASP then ran DD-RSH-CAM on nine of the defect's structures and on the perfect cell, with the atoms held. Those are the states that were stable in r²SCAN or might become so, and the hybrid hasn't tested any other charge. The valence-band top is the perfect cell's highest level, moved by r²SCAN's step from its k-point to the true top, and the gap of 1.4 eV is DD-RSH-CAM's by our DFT code. These values leave out spin–orbit coupling, which narrows the ground state's gap by 0.05 eV. DD-RSH-CAM's share of exact exchange falls from 100% at short range to 5% at long range, which is the inverse of the crystal's electronic permittivity, and is half way between at 0.3 Å. Where a band edge is made of d levels whose shell isn't full, DD-RSH-CAM's gap can be far too wide: by 1 to 3 eV in the monoxides from MnO to NiO (Liu et al., 2020, J. Phys.: Condens. Matter 32, 015502). In our tests it is 0.7 eV too wide in TiO₂, whose shell is empty, and in LiCoO₂, whose cobalt has no moment, it is 6.5 eV where HSE06 gives 4.2.", "The study in r²SCAN has these doubts. The closed shell at a charge of −2 came out unstable beside a stable open one, from whose structure it wasn't started. So a lower form or spin of it may have been missed, and its energy and levels aren't settled. At a charge of 0 the search missed a lower structure, that of the next charge, so its energy and levels aren't settled. That charge may be the lowest in mid-gap, so the energy there isn't settled. The hybrid ran only on its structures, so a level beside a charge of 0 and −2 isn't settled here either.", "As the Fermi level rises through the gap, the defect's charge seems to go from +1 to −1, then −4. (+1/−1) isn't settled: at a charge of 0, a further electron may well be held like the one before it, but this method can't show by how much. Whatever that state's energy, the charges +1 and −1 cross 0.87 eV above the valence-band top and 0.49 eV below the conduction-band bottom, so the donor level is at least that deep. The charge of −1 may not be stable at all, since the state at a charge of 0 may lie lower. (−1/−4) isn't settled: at a charge of −2, a further hole may well be held like the one before it, but this method can't show by how much. The charge of −1 may not be stable at all, since the state at a charge of −2 may lie lower.", "Counting from the valence-band top, the study from r²SCAN's energies, in HSE06's gap of 1.6 eV, has (+2/+1) at 0.39 eV; (+1/−3) at 0.72 eV; (−3/−4) at 0.99 eV. That puts (+2/+1) 1.20 eV, (+1/−3) 0.88 eV and (−3/−4) 0.61 eV below HSE06's conduction-band bottom. Not all of that study's levels are settled.", "At a charge of −1, with one unpaired electron, it has 2 Fe at 1.83 Å and 5 Ti at 1.98 to 3.12 Å, where Sb had 2 Fe at 2.55 Å, 2 Pt at 2.68 Å and 5 Ti at 2.84 to 3.03 Å (of which 2 Pt are now 3.41 Å away), and lies 1.0 Å off the site. At a charge of +1, with three unpaired electrons, it has 2 Fe at 1.86 Å and 3 Ti at 1.97 to 3.03 Å, where Sb had 2 Fe at 2.55 Å, 2 Pt at 2.68 Å and 5 Ti at 2.84 to 3.03 Å (of which 2 Ti are now 3.29 Å away and 2 Pt are now 3.39 Å away), and lies 0.9 Å off the site. At a charge of −4, with two unpaired electrons, it has 3 Ti at 1.86 to 2.04 Å and 1 Fe at 1.91 Å, where Sb had 2 Fe at 2.55 Å, 2 Pt at 2.68 Å and 5 Ti at 2.84 to 3.03 Å (of which 2 Ti are now 3.42 to 4.11 Å away, 1 Fe is now 3.08 Å away and 2 Pt are now 3.12 to 3.85 Å away), and lies 1.4 Å off the site, and one Ti atom has moved 1.3 Å towards the defect's site.", "At a charge of −4, DD-RSH-CAM leaves a force of 1.5 eV/Å, net of any in the perfect cell, on an atom, so that state might gain up to some tenths of an eV by relaxing.", "At a charge of +1, −1 and −4 the host's own atoms have taken moments in the hybrid, which the runs without spin lack. That can make it far too stable, so these levels and energies can't be trusted.", "These further numbers aren't settled. By DD-RSH-CAM's own states, at +4, +3, +2, +1, 0, −1, −2, −3 and −4, (−2/−3) lies 20.18 eV inside the valence band, (−1/−4) lies 0.42 eV below the conduction-band bottom and (+1/0) lies 0.64 eV inside the conduction band. A level so far inside a band says little of the defect, since one of its two states is then far from the lowest at its charge.", "In r²SCAN another spin lay about as low at a charge of −3 and −4. The hybrid wasn't run with that spin, so such a charge may be more stable than it seems here.", "The remaining notes are on the crystal's structure and ground state.", "Without spin–orbit coupling, a narrow gap in r²SCAN of a compound of Sb, Te, Hg or Tl can be too wide as well as too narrow."], "on_the_method": {"known_error": "This sort of defect wasn't checked systematically, but donors' levels deeper than 0.1 eV were 0.4 eV from measured ones on average, and anion vacancies' 0.2 eV."}}, "run_times": {"this_property": ["Our DFT code, r²SCAN DFPT permittivity and Born charges with their ground state (12 atoms, 5×5×5 k-mesh, further k-points of its own for the field's response): 31 s on 16 vCPUs (AMD EPYC).", "Our DFT code, RPA@r²SCAN dielectric matrix at one q-point with its ground state (12 atoms, 4 k-points, 915 empty bands, 150 eV screening cutoff): 17 s on 16 vCPUs (AMD EPYC).", "Our DFT code, DD-RSH-CAM single point (12 atoms, 75 k-points): 82 s on 16 vCPUs (AMD EPYC).", "Our DFT code, DD-RSH-CAM's screened stand-in single point with band energies (12 atoms, 75 k-points, bands at 4 k-points): 2.0 min on 16 vCPUs (AMD EPYC).", "Our DFT code, r²SCAN single point (12 atoms, 75 k-points): 9 s on 4 vCPUs (AMD EPYC).", "Our DFT code, HSE06 single point with band energies (12 atoms, 75 k-points, bands at 4 k-points): 1.8 min on 16 vCPUs (AMD EPYC).", "Our DFT code, r²SCAN single point with band energies (12 atoms, 5×5×5 k-mesh, bands at 4 k-points): 9 s on 4 vCPUs (AMD EPYC).", "Our DFT code, r²SCAN DFPT Γ-point phonons, permittivity and Born charges with their ground state (12 atoms, 5×5×5 k-mesh, further k-points of its own for the field's response): 55 s on 16 vCPUs (AMD EPYC).", "pydefect, finite-size charge corrections, 53 runs: 2 to 3 s each on 4 vCPUs (AMD EPYC), summing to 2.0 min.", "Its runs, timed or not, include those on the perfect crystal, and the semilocal search for the defect's structures."]}}